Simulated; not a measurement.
{"formula": "CaMgTi2O6", "space_group": "C2/c", "property": "band gap", "method": {"name": "HSE06, without phonons or spin–orbit coupling, but for the values that name the coupling", "program": "dft"}, "notes": ["HSE06's band edges were sought on its k-mesh, at points where the ground state's bands lie at or near their edges, and where its own levels pointed to a narrower gap. So a place that symmetry doesn't fix is usually taken from those bands, and is only rough.", "Coordinates of k are in the reciprocal axes of the conventional cell."], "structure": {"cell": {"a": 9.276, "b": 10.611, "c": 6.157, "beta": 114.93}, "sites": [["Ca", "4e", 0, 0.103, 0.25], ["Mg", "4e", 0, 0.8011, 0.25], ["Ti", "8f", 0.1515, 0.4192, 0.1875], ["O", "8f", 0.1039, 0.2624, 0.0785], ["O", "8f", 0.1171, 0.4524, 0.4616], ["O", "8f", 0.1324, 0.0757, 0.6753]], "relaxed_in": "r²SCAN", "starting_structure": "a calculated one from the Alexandria database"}, "values": {"band_gap_eV": 5.41, "gap_type": "indirect", "valence_top_at": "near k = (0.38, 0, −0.14)", "conduction_bottom_at": "near k = (0, 0, 0.18)", "least_direct_gap_eV": 5.47, "least_direct_gap_at": "near k = (0.11, 0, 0.14)", "band_gap_with_spin_orbit_eV": 5.41}, "ground_state": {"method": "r²SCAN", "program": "dft", "energy_above_hull_meV_per_atom": 91, "band_gap_eV": 4.17, "magnetic_order": "none"}, "notes_on_the_results": {"notes": ["Spin–orbit coupling doesn't change the gap in r²SCAN on this structure, and so is taken not to change HSE06's."], "on_the_method": {"known_error": "In our tests on 35 oxides of early transition metals to which it gave over 4 eV, HSE06's gap was always wider than the measured one, mostly an edge of absorption, by 1.0 eV on average."}}, "run_times": {"this_property": ["HSE06 single point with band energies (20 atoms, 3×3×3 k-mesh, bands at 11 k-points): 22 s on 16 vCPUs (AMD EPYC).", "r²SCAN+SOC single point with band energies (20 atoms, 36 k-points, with a search for the band edges over many further k-points): 12 s on 16 vCPUs (AMD EPYC).", "Together these used 9.1 vCPU-minutes.", "Of these, the runs added for a study of the band edges with spin–orbit coupling (methods run: r²SCAN+SOC) used 3.2 vCPU-minutes.", "A calculation may also rest on runs that weren't added for it."]}}